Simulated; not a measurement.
{"formula": "HfNi4Au", "space_group": "F-43m", "property": "relaxed structure and formation energy", "method": {"name": "r²SCAN", "program": "our DFT code", "known_error": "On alloys and other crystals with few anions or none in our tests, it missed measured formation enthalpies by 0.05 eV per atom and volumes by 1.5% on average. Its competing phases and elements may have used one too. Put on one zero, their energies agreed within 0.13 meV per atom in nine of ten, but about one magnetic run in fifty ended in another state."}, "notes": ["A learned potential took the relaxation's first steps, and DFT finished it. No distortion of lower symmetry was looked for, except any that an order of spins or orbitals brings, so the crystal may be unstable against one.", "The values with spin–orbit coupling rest on a further run, with no atom moved. All the others leave it out. In our tests on six compounds, our DFT code and VASP differed by 0.01 eV per atom on average in the coupling's effect on the formation energy.", "The hull is built from a list of measured and predicted phases of these elements, in the same method. Most of those were relaxed by a learned potential and then loosely by DFT, which in a few left the potential's cell as it was.", "In our tests the cohesive energies of 22 transition metals missed by 0.4 eV per atom on average, and a compound carries its elements' errors in proportion.", "The states at the Fermi level are averaged over about 0.1 eV.", "The formation energy is relative to hcp Hf, ferromagnetic fcc Ni and fcc Au.", "Our list of phases has no other structure of this formula, so none was compared."], "caution": "Some of these results are doubtful; see the notes after them.", "values": {"formation_energy_eV_per_atom": -0.427, "energy_above_hull_meV_per_atom": 0, "cohesive_energy_eV_per_atom": 5.16, "band_gap_eV": 0.0, "states_at_fermi_level_per_eV_per_atom": 0.62, "unenhanced_sommerfeld_coefficient_mJ_per_K2_per_mol_of_atoms": 1.45, "density_g_per_cm3": 13.17, "volume_Å3_per_atom": 12.83, "magnetic_order": "none", "kind_of_order_is_decided_in_this_method": false, "list_of_orders": [{"order": "parallel spins (0.2 μB on Ni)", "energy_meV_per_magnetic_atom": 0}, {"order": "no moments", "energy_meV_per_magnetic_atom": 0.7}], "formation_energy_with_spin_orbit_eV_per_atom": -0.438, "band_gap_with_spin_orbit_eV": 0.0, "states_at_fermi_level_with_spin_orbit_per_eV_per_atom": 0.63, "dimensions_of_bonding": 3, "is_polar": false, "nearest_neighbours_Å": {"Ni–Ni": 2.38, "Hf–Ni": 2.8, "Ni–Au": 2.8}, "neighbours": {"Hf": "12 Ni at 2.80 Å and 4 Au at 2.92 Å", "Ni": "6 Ni (3 at 2.38 and 3 at 2.40 Å), 3 Au at 2.80 Å and 3 Hf at 2.80 Å [icosahedron]", "Au": "12 Ni at 2.80 Å and 4 Hf at 2.92 Å"}, "lowest_mixture_of_other_formulas": [{"formula": "HfNi3", "space_group": "P6_3/mmc", "share_of_atoms": 0.5, "formation_energy_eV_per_atom": -0.501}, {"formula": "Ni", "share_of_atoms": 0.292}, {"formula": "HfAu4", "space_group": "Pnma", "share_of_atoms": 0.208, "formation_energy_eV_per_atom": -0.433, "structure_is_by_analogy": true}], "energy_above_that_mixture_meV_per_atom": -87}, "structure": {"cell": {"a": 6.752}, "sites": [["Hf", "4a", 0, 0, 0], ["Ni", "16e", 0.6245, 0.6245, 0.6245], ["Au", "4c", 0.25, 0.25, 0.25]], "relaxed_in": "r²SCAN", "before_relaxation": {"source": "a calculated one, made by putting other elements into a structure from the Materials Project or the Crystallography Open Database and relaxing it with the learned potential PET-OMat", "space_group": "F-43m", "cell": {"a": 6.8}, "sites": [["Hf", "4a", 0, 0, 0], ["Ni", "16e", 0.6247, 0.6247, 0.6247], ["Au", "4c", 0.25, 0.25, 0.25]]}}, "notes_on_the_results": {"notes": ["The relaxed crystal is itself among the listed phases, one from OQMD.", "The magnetic order is undecided, since the lowest states are too close to rank with confidence. One of them has a net moment of 0.6 μB per formula unit, and the values are for another.", "This is the lowest state found from eight collinear starts. The list's distances and energies, per Ni, are from rougher runs with fewer k-points, on the structure relaxed from parallel spins. With the full k-points, and relaxed only where that promised a gain, this state lies 0.5 meV per Ni below parallel spins. Relaxing this order promised next to no gain, so its structure is the one to which the parallel start relaxed."]}, "run_times": {"relaxation_and_ground_state": ["The learned potential PET-OMat, first guess at the structure, which DFT may not use (6 atoms): 9 s on 4 vCPUs (AMD EPYC).", "Our DFT code, r²SCAN single point, 13 runs: from 6 s (6 atoms, 432 k-points, light settings) to 55 s (12 atoms, 256 k-points, spin-polarised, light settings) on 4 vCPUs (AMD EPYC), summing to 4.7 min.", "Our DFT code, r²SCAN relaxation (6 atoms, 8×8×8 k-mesh, spin-polarised, 5 steps): 24 s on 4 vCPUs (AMD EPYC).", "Our DFT code, r²SCAN single point with band energies (6 atoms, 8×8×8 k-mesh, bands at 108 k-points): 19 s on 4 vCPUs (AMD EPYC).", "Our DFT code, r²SCAN single point with density of states (6 atoms, 6×6×6 k-mesh, 12×12×12 k-mesh for the density of states): 11 s on 4 vCPUs (AMD EPYC).", "Our DFT code, r²SCAN+SOC single point with density of states (6 atoms, 6×6×6 k-mesh, 12×12×12 k-mesh for the density of states): 14 s on 16 vCPUs (AMD EPYC).", "Together these used 27 vCPU-minutes."]}}